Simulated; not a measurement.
{"formula": "RuI2Br", "space_group": "Ama2", "property": "magnetic ground state among collinear orders", "method": {"name": "r²SCAN+rVV10", "program": "dft", "known_error": "On oxides and halides that come out as metals without a U in our tests, it told rightly whether a magnet has a net moment or is an antiferromagnet in 25 of 44, and gave moments to 32 of 38 that have no magnetic order. Its competing phases and elements may have used any of our builds. Put on one zero, their energies agreed within 0.13 meV per atom in nine of ten, but about one magnetic run in fifty ended in another state."}, "notes": ["The moments are spins alone, and a site's is that within a sphere whose radius is about 0.4 of its atom's shortest bond. That holds only a third to three quarters of a 4d or 5d ion's spin.", "A label such as I1 counts that element's sites, in the structure's order.", "The values with spin–orbit coupling rest on a further run, with no atom moved and the spins started along c. All the others leave it out.", "Without a U, r²SCAN+rVV10 can turn an insulating oxide or halide with moments into a metal.", "The magnetic orders were compared without spin–orbit coupling, which is strong on Ru, and can change which is lowest.", "r²SCAN+rVV10 can give a metal moments that are too large, or that the real one lacks, and can choose the wrong order."], "caution": "Some of these results are doubtful; see the notes after them.", "structure": {"cell": {"a": 6.306, "b": 6.782, "c": 11.607}, "sites": [["Ru", "4a", 0, 0, 0], ["I", "4b", 0.25, 0.157, 0.1582], ["I", "4b", 0.25, 0.1804, 0.4973], ["Br", "4b", 0.25, 0.1431, 0.849]], "relaxed_in": "r²SCAN+rVV10", "starting_structure": "a calculated one from the Open Quantum Materials Database"}, "values": {"magnetic_order": "ferromagnetic", "kind_of_order_is_decided_in_this_method": true, "net_moment_μB_per_formula_unit": 1.0, "magnetisation_T": 0.094, "site_moments_μB": {"Ru": 0.73, "I1": [0.07, 0.03], "I2": [0.06, 0.03], "Br": 0.03}, "spin_polarisation_at_fermi_level_percent": -100, "whole_band_gap_of_the_insulating_spin_eV": 0.94, "with_spin_orbit": {"sizes_of_spin_moments_μB": {"Ru": 0.7}, "net_spin_moment_μB_per_formula_unit": 0.97}, "without_it_on_the_same_k_points": {"sizes_of_spin_moments_μB": {"Ru": 0.73}, "net_spin_moment_μB_per_formula_unit": 1.0}, "list_of_orders_from_another_structure_or_filling": [{"order": "parallel spins", "energy_meV_per_magnetic_atom": 0}, {"order": "spins opposed in none of the Ru–Ru pairs at 3.13 Å and all at 6.72 Å", "energy_meV_per_magnetic_atom": 12.5}, {"order": "spins opposed in none of the Ru–Ru pairs at 3.13 Å and half at 6.72 Å", "energy_meV_per_magnetic_atom": 16.2}, {"order": "spins opposed in half of the Ru–Ru pairs at 3.13 Å and none at 6.72 Å", "energy_meV_per_magnetic_atom": 25}]}, "ground_state": {"method": "r²SCAN+rVV10", "program": "dft", "energy_above_hull_meV_per_atom": 11}, "notes_on_the_results": {"notes": ["By their coarse meshes of k-points, the list's energies can be several meV off.", "The runs in the list of orders had another structure, spin state or filling of the orbitals than the ground state, so their energies don't measure the coupling of its spins.", "The polarisation is averaged over about 0.1 eV, and is negative since it favours the minority spin.", "This is the lowest state found from 19 collinear starts. The list's distances and energies, per Ru, are from rougher runs with fewer k-points, on one structure close to the final one. With the two compared states relaxed and with the full k-points, the best other state of short period lies 16.3 meV per Ru higher. An order that turns over less often, as with two layers up and two down, or unevenly, as with one spin in four, lies closer to parallel spins, at +12.8 meV per Ru with the full k-points, but isn't counted as the best other state. The list leaves out further states, from +37 up.", "Parallel spins gain 35 meV per Ru by a distortion that changes the crystal's symmetry, to which an opposed order led, and the comparison allows for that.", "A distortion to a lower symmetry shifts atoms by up to 0.06 Å, which is averaged out in the structure that is given.", "It is a half-metal, with its gap in the majority spin."]}}